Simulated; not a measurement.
{"formula": "FePt6Al", "space_group": "P4/mmm", "property": "magnetic ground state among collinear orders", "method": {"name": "r²SCAN", "program": "dft", "known_error": "On metals of V to Ni other than oxides and halides in our tests, it told rightly whether a magnet has a net moment or is an antiferromagnet in 82 of 96, made strong magnets' net moments 14% too large on average, and gave moments to 13 of 22 that have no magnetic order. Its competing phases and elements may have used any of our builds. Put on one zero, their energies agreed within 0.13 meV per atom in nine of ten, but about one magnetic run in fifty ended in another state."}, "notes": ["The moments are spins alone, and a site's is that within a sphere whose radius is about 0.4 of its atom's shortest bond.", "A label such as Pt3 counts that element's sites, in the structure's order.", "The values with spin–orbit coupling rest on a further run, with no atom moved and the spins started along c. All the others leave it out.", "r²SCAN puts the magnetic metals Cr, Fe and Co too low in energy beside many of their compounds, so one that has been made can seem unstable, most of all where that element is among its competing phases.", "Plain r²SCAN's moments in the antiferromagnetic metals that we tested were about right where the measured ones are large, but 1 to 2 μB too high where those are about 2 μB or less. Plain r²SCAN also gives moments, small or large, to many metals that have no magnetic order."], "caution": "Some of these results are doubtful; see the notes after them.", "values": {"magnetic_order": "antiferromagnetic", "kind_of_order_is_decided_in_this_method": true, "net_moment_μB_per_formula_unit": 0.0, "site_moments_μB": {"Fe": [3.62, -3.62], "Pt3": [0.08, -0.08, 0.0]}, "with_spin_orbit": {"sizes_of_spin_moments_μB": {"Fe": 3.61}}, "without_it_on_the_same_k_points": {"sizes_of_spin_moments_μB": {"Fe": 3.63}}, "list_of_orders": [{"order": "the ground state's order (spins opposed in half of the Fe–Fe pairs at 3.89 Å and none at 7.78 Å)", "energy_meV_per_magnetic_atom": -37}, {"order": "spins opposed in half of the Fe–Fe pairs at 3.89 Å and all at 7.78 Å", "energy_meV_per_magnetic_atom": -37}, {"order": "spins opposed in all of the Fe–Fe pairs at 3.89 Å and all at 7.78 Å", "energy_meV_per_magnetic_atom": -19.3}, {"order": "spins opposed in all of the Fe–Fe pairs at 3.89 Å and none at 7.78 Å", "energy_meV_per_magnetic_atom": -17.8}, {"order": "parallel spins", "energy_meV_per_magnetic_atom": 0}]}, "structure": {"cell": {"a": 3.885, "c": 7.785}, "sites": [["Fe", "1a", 0, 0, 0], ["Pt", "1c", 0.5, 0.5, 0], ["Pt", "1d", 0.5, 0.5, 0.5], ["Pt", "4i", 0, 0.5, 0.2498], ["Al", "1b", 0, 0, 0.5]], "relaxed_in": "r²SCAN", "starting_structure": "a calculated one from the Alexandria database"}, "ground_state": {"method": "r²SCAN", "program": "dft", "energy_above_hull_meV_per_atom": 8}, "notes_on_the_results": {"notes": ["By their coarse meshes of k-points, the list's energies can be several meV off.", "Spins are opposed in half of the Fe–Fe pairs at 3.88 Å and in all at 5.49 Å. The spins form alternating (100) layers, 3.9 Å apart.", "This is the lowest state found from eight collinear starts. The list's distances and energies, per Fe, are from rougher runs with fewer k-points, on the structure relaxed from parallel spins. With the two compared states relaxed and with the full k-points, this state lies 33 meV per Fe below parallel spins. The list leaves out further states, from +13.5 up."]}}